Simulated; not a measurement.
{"property": "capture of carriers at a defect's level", "host": "β-Ga₂O₃", "formula": "Ga2O3", "space_group": "C2/m", "defect": "Li on a site of Ga next to an interstitial Li", "symbol": "Li_Ga–Li_i", "level": "(+2/+1)", "lies_on": "site 1 of Ga's 2 kinds (4 O at a mean 1.84 Å in the crystal)", "series": ["Capture at the levels of Li_Ga–Li_i in β-Ga₂O₃", "Capture at the (+2/+1) level of Li_Ga in β-Ga₂O₃, alone and with a neighbouring defect", "Capture at the (+2/+1) level of Li_i in β-Ga₂O₃, alone and with a neighbouring defect"], "method": "Every value is calculated by DFT, and not measured, in our plane-wave PAW DFT code. Each is under its method's name: the screened hybrid HSE06; DD-r²SCAN, which is r²SCAN with a share of 1/ε∞ = 0.265 of unscreened exact exchange; the middle-range hybrid HISS; or plain r²SCAN, whose gap is too narrow. The cell has 170 sites, on r²SCAN's lattice, with one mean-value k-point and smooth cutoffs centred on 510 eV (HSE06 and HISS) and 540 eV (DD-r²SCAN and r²SCAN). Each charge's start came from a search of many sites, shapes and spins in r²SCAN and HSE06, on an earlier build. HSE06 relaxed those starts. To find two states that a downhill path joins, one charge's structure is then given the other charge and relaxed. Each method relaxed both states at those spins, and followed each along the line through the minima, with closed shells kept unpolarised. Lower electronic states were searched for at both minima's structures, and not at the other points. The points take a looser SCF tolerance than the default, which moved a test's energy by under 0.2 meV. Where the carrier leaves its orbital on the defect, the difference of the two curves is extended as a straight line. Levels have Kumagai and Oba's correction (Phys. Rev. B 89, 195205), and count from that method's own band edges. The ions beyond the cell are added, as a second vibration that a point charge displaces, to the relaxation energies, Huang–Rhys factors, light, barriers and cross-sections. Cross-sections follow Alkauskas, Yan and Van de Walle (Phys. Rev. B 90, 075202), on each method's anharmonic curves. All take HSE06's electron–phonon coupling with the bands within 26 meV of the edge, uncorrected for the cell's charge, and a point charge's Sommerfeld factor at HSE06's harmonic mean mass. That analysis is by our own code. There is no spin–orbit coupling, dispersion term, vibrational entropy or narrowing of the gap by vibrations.", "lab_check": {"result": "This kind missed most of the marks that were set before it was compared with measurements. Only its levels passed. The figures are HSE06's, mostly for Si, Ge and GaN, and no gate oxide or silicon nitride was checked.", "levels": "Passed in HSE06 and DD-r²SCAN, and missed in the other two. 55 of 57 were found, and missed by 0.13 eV on average (10% of the gap), and by up to 0.67. DD-r²SCAN's missed by 0.13, HISS's by 0.18 and r²SCAN's by 0.28. Differences within a host missed by 0.14 eV, which is 90% of their mean size, though those over 0.2 eV had the right sign in 93% of pairs. The only three in oxides (Ga₂O₃ and ZnO) were all about 0.4 eV too shallow (34 to 71% of their depth). HSE06's gaps of GaN and AlN are 8% too narrow, and the other hybrids' 5 to 16% too wide. Oxides' gaps may be further off.", "relaxation_energies": "Missed. 20 were too large by 0.17 eV on average (53% of the measured mean), as an offset and not a factor, and the other hybrids' were larger still. In GaN about 0.07 eV of that comes from how the measured ones are defined. Changes within a host were good to 28%, and those over 0.1 eV had the right sign in 96% of pairs. Ten phonon energies were 37% too low, largely as they leave out the ions beyond the cell.", "light": "Missed. All 16 energies were too low, by 0.45 eV on average (17%; DD-r²SCAN's missed by 12% and HISS's by 11%) and by up to 1.3 in ZnO, though changes over 0.2 eV within a host all had the right sign. Ten widths in GaN were within 11% on average, but their order was unreliable.", "cross_sections": "Missed badly. 30 of 44 got a value. The 16 that release under three times their relaxation energy were off by a median factor of 10, and by up to 10⁵. The other 14 were off by a median factor of about 6,000, and by up to 10¹⁰ or more, nearly all too low, as were all 7 at attractive centres.", "barriers": "Missed. The cross-sections' own had a value for only 11, which missed by 0.02 eV on average, or as much as their size. Of the 16 classical barriers on the curves, 8 were under 0.1 eV, and the rest were 0.12 to 2.3 eV. So a high barrier or a small cross-section here doesn't show that the real capture is slow."}, "known_error": "A random sample, of 69 levels of 25 defects, was repeated in HSE06 in a cell about twice as large, at one k-point. In gaps over 2 eV the levels moved by 0.3% of the gap on average, the relaxation energies by 1.5% of their mean and the barriers by 5% of theirs. In narrower gaps those were 1.3%, 7% and 27%, the last mostly in a few cases. Cross-sections typically moved under twofold, but at worst by over 10⁵ (in Ge). By the later, fuller set of those repeats, about one in nine distances between the minima, and one in seven Huang–Rhys factors, moved by 10% or more. Searching 26 crossings in all coordinates changed their barriers by about 20% of their mean, and lowered 5 by over 0.1 eV. In a small cell, VASP's HSE06 repeated 172 sums of the two relaxation energies to 0.3% of their mean in the wider gaps, and to 0.5% in the narrower. In one more it ended in another electronic state, and was 55% higher. A barrier that rests on an extended curve is rough. Searching 61 defects again, with three times the random moves, found a lower state at 7 of their 183 stable charges (4%).", "definitions": "Q is the mass-weighted distance along the straight line from the higher charge's minimum (x = 0) to the lower's (x = 1). A charge's relaxation energy is its energy at the other's structure above its own minimum. Its phonon energy is from the cell's curvature along Q about that minimum, and its Huang–Rhys factor counts the phonons in its relaxation. A barrier on the curves is the least classical energy at which the two states meet, with the carrier at its band's edge. Tunnelling or a crossing off the line can make a real activation energy far lower, and a repulsive centre's field adds to it. Marcus's is (released − λ)²/4λ, for the mean relaxation energy λ, where the two are within twofold. A capture is inverted if it releases more than the final charge's relaxation energy. Light's energies are vertical ones, between the level and that band's edge. They're given where they lie in the gap and both charges keep the carrier on the defect, and don't show that it glows. A width is at half height, for a Gaussian. It takes one vibration along the line for all those in the cell, and so is narrower than they would give wherever soft and stiff ones both take part. A cross-section is for direct capture by many phonons alone, into one final structure, and is the coefficient over √(3kT/m), with the density-of-states mass. It leaves out capture through excited or hydrogen-like states, other vibrations, Auger capture and light, so a real one can be far larger. The carrier is taken to be in its band, though many oxides trap holes by themselves. A host's atom between the sites, with an empty site beside it, has sometimes just swung aside by about 1 Å, with its bonds whole. A small v is a vacancy.", "notes_with_values_in_HSE06_unless_they_name_another_method": ["In this host HSE06 traps a hole with no defect, about 0.24 eV from its band's edge. So a defect binds one only by as much as its level is deeper than that.", "Some of these results are doubtful; see the notes after them."], "band_gap_eV": {"HSE06": 4.21, "DD-r²SCAN": 5.54, "HISS": 5.39, "r²SCAN": 3.02}, "level_above_valence_band_eV": {"HSE06": 0.67, "DD-r²SCAN": 1.09, "HISS": 1.23, "r²SCAN": -0.48}, "distance_between_the_minima_u½Å": {"HSE06": 3.82, "DD-r²SCAN": 4.19, "HISS": 4.32, "r²SCAN": 3.72}, "longest_move_of_an_atom_Å": {"HSE06": 0.55, "DD-r²SCAN": 0.61, "HISS": 0.63, "r²SCAN": 0.53}, "part_of_each_relaxation_energy_from_ions_beyond_the_cell_eV": 0.3, "states": [{"charge": 2, "net_spin_μB": 1, "structure_in_HSE06": "One Li lies 0.30 Å from a 4-fold site of Ga, with 4 O at 1.83 to 2.05 Å and 1 Li at 2.12 Å. One Li lies between the sites, with 4 O at 1.74 to 1.97 Å, 1 Li at 2.12 Å and 1 Ga at 2.26 Å. Those two atoms are 2.12 Å apart. Of the host's other atoms, these have drawn together: O–O from 2.81 to 1.46 Å.", "relaxation_is_a_rough_one_from_an_extended_curve_in": "HSE06", "relaxation_energy_eV": {"HSE06": 4.68, "HISS": 1.88}, "phonon_energy_meV": {"HSE06": 86, "HISS": 95}, "Huang_Rhys_factor": {"HSE06": 54.0, "HISS": 20.0}}, {"charge": 1, "net_spin_μB": 2, "structure_in_HSE06": "One Li lies on a 4-fold site of Ga, with 4 O at 1.83 to 2.00 Å and 1 Li at 2.09 Å. One Li lies between the sites, with 4 O at 1.73 to 1.98 Å, 1 Li at 2.09 Å and 1 Ga at 2.26 Å. Those two atoms are 2.09 Å apart.", "relaxation_is_a_rough_one_from_an_extended_curve_in": "HSE06 and HISS", "relaxation_energy_eV": {"HSE06": 4.16, "HISS": 4.76}, "phonon_energy_meV": {"HSE06": 30, "HISS": 31}, "Huang_Rhys_factor": {"HSE06": 130.0, "HISS": 150.0}}], "electron_capture": {"reaction": "Li_Ga–Li_i(+2) + e⁻ → Li_Ga–Li_i(+1)", "centre": "attractive", "energy_released_eV": {"HSE06": 3.54, "DD-r²SCAN": 4.45, "HISS": 4.16, "r²SCAN": 3.5}, "barrier_rests_on_an_extended_curve_in": "HSE06 and HISS", "barrier_on_the_curves_eV": {"HSE06": 0.03, "HISS": 0.03}, "Marcus's_barrier_eV": {"HSE06": 0.04}, "no_cross_section": "No usable electron–phonon coupling was obtained."}, "hole_capture": {"reaction": "Li_Ga–Li_i(+1) + h⁺ → Li_Ga–Li_i(+2)", "centre": "repulsive", "energy_released_eV": {"HSE06": 0.67, "DD-r²SCAN": 1.09, "HISS": 1.23, "r²SCAN": -0.48}, "barrier_rests_on_an_extended_curve_in": "HSE06 and HISS", "Marcus's_barrier_eV": {"HSE06": 0.8}, "no_cross_section": "No usable electron–phonon coupling was obtained."}, "agreement_between_methods": {"the_level_lies": {"in the gap's lower half": "HSE06, DD-r²SCAN and HISS", "outside the gap": "r²SCAN"}, "the_lower_barrier_on_the_curves_is": {"the electron's": "HSE06 and HISS"}, "the_electron's_capture_is": {"not inverted": "HSE06 and HISS"}, "the_hole's_capture_is": {"not inverted": "HSE06 and HISS"}, "range_of_λ_among_the_hybrids_as_percent_of_its_mean": 28}, "atoms_in_HSE06": {"orbital_that_takes_the_carrier": "By Löwdin's projections at x = 0.4 and one k-point, which can make like atoms differ, it has 47% on O4 (mostly p) and 38% on O7 (mostly p), and 2% on the half of the atoms that is furthest from the defect.", "bonds_and_near_distances_that_change_most_Å_from_+2_to_+1": ["O4–O7 1.457 → 2.398", "Ga5–O7 2.287 → 2.000", "Ga4–O7 2.036 → 1.860", "O4–Ga3 2.158 → 1.987", "Ga6–O7 2.026 → 1.865", "Ga2–O4 2.005 → 1.885"], "columns": "atom | place at x = 0, in Å from the defect's middle | move to x = 1, in Å | moments at x = 0 and 1, in μB | Bader charges likewise", "nearest_atoms": ["Li1 | 0.97 0.01 0.42 | -0.04 -0.02 0.01 | 0.01 0.01 | 0.89 0.88", "Li2 | -0.97 -0.01 -0.42 | -0.01 -0.01 0.00 | 0.00 0.00 | 0.87 0.87", "O1 | 0.42 -0.02 -1.46 | -0.02 0.00 -0.02 | 0.01 0.02 | -1.44 -1.43", "O2 | 1.76 -1.61 0.72 | 0.00 -0.01 0.01 | 0.74 0.73 | -0.86 -0.87", "O3 | -2.20 -1.47 -0.30 | 0.00 -0.01 0.00 | 0.00 0.00 | -1.38 -1.38", "O4 | 1.65 1.59 1.27 | 0.11 0.00 -0.54 | 0.00 0.72 | -0.71 -0.87", "O5 | -2.22 1.45 -0.28 | 0.01 -0.01 0.00 | 0.00 0.00 | -1.38 -1.38", "O6 | -0.74 0.01 1.54 | 0.01 -0.03 0.00 | 0.00 0.00 | -1.40 -1.40", "Ga1 | -2.70 -0.02 1.04 | 0.02 0.01 0.03 | 0.00 0.00 | 2.02 2.02", "O7 | 1.34 1.55 2.69 | -0.14 -0.04 0.37 | 0.00 0.17 | -0.73 -1.24", "Ga2 | 0.66 3.07 0.34 | 0.02 0.00 -0.06 | 0.00 0.01 | 1.97 1.98", "Ga3 | 3.78 1.50 0.94 | -0.04 0.01 -0.03 | 0.00 0.01 | 2.04 2.05", "Ga4 | 2.24 -0.08 3.52 | -0.08 0.07 0.02 | 0.00 0.00 | 1.97 1.98", "Ga5 | -0.94 1.47 2.87 | 0.15 0.00 0.02 | 0.00 0.00 | 2.03 2.05", "Ga6 | 2.24 3.13 3.57 | -0.10 -0.10 0.00 | 0.00 0.00 | 1.97 1.98"]}, "curves_in_HSE06": {"columns": "x | Q in u½Å | the cell's energy in eV above its own minimum, of Li_Ga–Li_i(+2) | of Li_Ga–Li_i(+1). Brackets mark a point that the curve leaves out, as one charge's electrons are changing their state there or before it, and a dash one that wasn't obtained.", "points": ["-0.34 | -1.31 | 2.669 | (6.320)", "-0.27 | -1.04 | 1.451 | (5.101)", "-0.19 | -0.74 | 0.624 | (4.273)", "-0.14 | -0.54 | 0.304 | (3.949)", "0.00 | 0.00 | 0.000 | (3.577)", "0.20 | 0.76 | 0.330 | 2.094", "0.40 | 1.53 | 0.944 | 0.922", "0.60 | 2.29 | (1.352) | 0.328", "0.80 | 3.05 | (1.137) | 0.069", "1.00 | 3.82 | (1.065) | 0.000", "1.28 | 4.87 | (1.157) | 0.106", "1.66 | 6.33 | (1.626) | 0.604", "2.00 | 7.63 | (2.399) | 1.405", "2.35 | 8.98 | (3.566) | 2.604"]}, "host_crystal": {"primitive_cell_Å": ["0.0000 3.0398 0.0000", "-1.3888 0.0000 5.6410", "6.1283 -1.5199 0.0022"], "supercell_matrix": [[-2, -2, -1], [-4, 1, 0], [1, -1, -2]], "nearest_image_Å": 12.6, "means_over_directions_in_r²SCAN": {"optical_permittivity": 3.78, "static_permittivity": 11.0, "mean_longitudinal_optical_phonon_meV": 80}, "masses_of_one_band_and_valley_in_HSE06": {"electron": {"density_of_states": 0.27, "harmonic_mean": 0.27}, "hole": {"density_of_states": 3.7, "harmonic_mean": 3.6}}}, "notes_on_the_results": {"notes_with_values_in_HSE06_unless_they_name_another_method": ["The search for starts, in HSE06 or r²SCAN, met a state well under its own lowest Li_Ga–Li_i(+2), at this charge or another, in which the host had rearranged further or another defect had formed. That state wasn't taken as a start.", "The search for starts, in HSE06 or r²SCAN, met a state a little under its own lowest Li_Ga–Li_i(+1), at this charge or another, in which the host had rearranged further or another defect had formed. That state wasn't taken as a start.", "In DD-r²SCAN and r²SCAN the two states didn't keep one localised orbital and their own minima along the line, so there are no curves.", "In HISS the carrier changes its orbital on the defect between the minima. The curves keep to one orbital, so barriers beyond that change are less sure.", "In HISS an atom moves by over 0.6 Å, so one straight vibration describes the change only roughly.", "In r²SCAN the level lies outside the gap, so one of the two charges would give up its carrier to a band."]}, "run_times": ["HSE06 relaxation and search for lower electronic states in our DFT code, 3 runs (171 atoms): 32 to 42 s each on one H100.", "HSE06 in our DFT code: both charges' relaxations, the points of both curves, and the searches for lower electronic states (171 atoms): 344 s on one H100.", "HSE06 relaxation of the perfect supercell, and band edges in the primitive cell, in our DFT code (170 atoms): 19 s on one H200.", "DD-r²SCAN in our DFT code: both charges' relaxations, the points of both curves, and the searches for lower electronic states (171 atoms): 526 s on one H100.", "DD-r²SCAN relaxation of the perfect supercell, and band edges in the primitive cell, in our DFT code (170 atoms): 17 s on one H200.", "HISS in our DFT code: both charges' relaxations, the points of both curves, and the searches for lower electronic states (171 atoms): 443 s on one H100.", "HISS relaxation of the perfect supercell, and band edges in the primitive cell, in our DFT code (170 atoms): 51 s on one H200.", "r²SCAN in our DFT code: both charges' relaxations, the points of both curves, and the searches for lower electronic states (171 atoms): 1,284 s on 32 vCPUs (Intel Xeon 6975P-C).", "r²SCAN relaxation of the perfect supercell, and band edges in the primitive cell, in our DFT code (170 atoms): 20 s on 32 vCPUs (AMD EPYC)."]}